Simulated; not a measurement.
{"formula": "V6CuAl5", "space_group": "Immm", "property": "electric field gradients and quadrupole couplings", "method": {"name": "r²SCAN", "program": "dft", "known_error": "In our tests on 74 crystals, none a known magnet or with a U, 83 quadrupole couplings lay typically 10% from the measured ones, but small ones can be far off, and in four salts with nearly degenerate d orbitals Fe's Mössbauer splittings were mostly 1.6 to 3 times too large."}, "notes": ["The gradients are for atoms at rest. Vzz is the tensor's principal value of largest size. A coupling is the size of eQVzz/h, for the isotope's tabulated quadrupole moment Q (Stone, IAEA, INDC(NDS)-0833, 2021). A site's number counts its element's sites in the structure's order.", "The gradients are those of the magnetic state, whose order, uneven filling of the orbitals or slight distortion can give a site a gradient or an asymmetry that the structure's symmetry forbids. Where it makes a site's atoms differ, the largest is given. An NQR line leaves out the hyperfine field of that order, which would split it.", "The remaining notes are on the crystal's structure and ground state.", "r²SCAN can give a metal moments that are too large, or that the real one lacks, and can choose the wrong order.", "r²SCAN's large moments on V made several metals' volumes over 5% too large in our tests."], "caution": "Some of these results are doubtful; see the notes after them.", "values": {"sites": {"V1": {"Vzz_1e21_V_per_m2": -2.24, "asymmetry": 0.95, "isotope": "51V", "quadrupole_coupling_size_MHz": 2.82, "highest_NQR_line_MHz": 0.545}, "V2": {"Vzz_1e21_V_per_m2": 2.66, "asymmetry": 0.81, "isotope": "51V", "quadrupole_coupling_size_MHz": 3.35, "highest_NQR_line_MHz": 0.667}, "Cu": {"Vzz_1e21_V_per_m2": -3.98, "asymmetry": 0.22, "Vzz_axis": "along b", "isotope": "63Cu", "quadrupole_coupling_size_MHz": 21.2, "highest_NQR_line_MHz": 10.7}, "Al1": {"Vzz_1e21_V_per_m2": -2.84, "asymmetry": 0.54, "isotope": "27Al", "quadrupole_coupling_size_MHz": 10.1, "highest_NQR_line_MHz": 2.88}, "Al2": {"Vzz_1e21_V_per_m2": -1.95, "asymmetry": 0.66, "isotope": "27Al", "quadrupole_coupling_size_MHz": 6.91, "highest_NQR_line_MHz": 1.94}, "Al3": {"Vzz_1e21_V_per_m2": -2.6, "asymmetry": 0.39, "isotope": "27Al", "quadrupole_coupling_size_MHz": 9.23, "highest_NQR_line_MHz": 2.69}}}, "structure": {"cell": {"a": 4.026, "b": 8.125, "c": 10.488}, "sites": [["V", "4g", 0, 0.2667, 0], ["V", "8l", 0, 0.2433, 0.3319], ["Cu", "2b", 0, 0.5, 0.5], ["Al", "2c", 0.5, 0.5, 0], ["Al", "4i", 0, 0, 0.1475], ["Al", "4j", 0.5, 0, 0.3238]], "relaxed_in": "r²SCAN", "starting_structure": "a calculated one from the Alexandria database"}, "ground_state": {"method": "r²SCAN", "program": "dft", "energy_above_hull_meV_per_atom": 0, "magnetic_order": "antiferromagnetic"}, "notes_on_the_results": {"notes": ["By Löwdin's projections, Cu's d orbitals hold 9.68 electrons, and dxy + dx²−y² − (dxz + dyz)/2 − dz² is −0.01, with z along the axis of Vzz. These counts move charge from anions to cations, so they compare only between sites with like neighbours, and to about 0.03 electron. A positive imbalance makes Vzz more positive, but uneven p orbitals, which aren't counted, often outweigh it.", "At V1, V2, Al1, Al2 and Al3, a coarser mesh of k-points may change the gradient by up to a quarter, or by 0.04 × 10²¹ V/m² where it is small.", "Where the asymmetry is near 1, Vzz's sign and axis say little."]}, "run_times": {"this_property": ["r²SCAN single point with electric field gradients, 2 runs (12 atoms, spin-polarised): 45 s (576 k-points) and 84 s (1,080 k-points) on 16 vCPUs (AMD EPYC).", "r²SCAN single point (12 atoms, 576 k-points, spin-polarised): 60 s on 16 vCPUs (AMD EPYC).", "Together these used 50 vCPU-minutes."]}}